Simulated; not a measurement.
{"formula": "PtCuZn", "space_group": "Imm2", "property": "plasma frequency and Fermi velocity", "method": {"name": "r²SCAN", "program": "The DFT code and BoltzTraP2 26.3.1", "known_error": "In our tests on 28 metals, its plasma frequencies missed the measured ones by 13% in the median and were mostly too high, most of all in the magnets Fe and FeSn, at 1.7 and 2.6 times the measured."}, "notes": ["BoltzTraP2 interpolated the bands from 795 irreducible k-points. The sums over the Fermi surface are at 300 K, without spin–orbit coupling. The plasma frequency is Drude's, unscreened. All electrons are taken to have one mean free path λ, which isn't calculated. Correlations that make electrons heavier are left out."], "structure": {"cell": {"a": 2.779, "b": 3.655, "c": 7.95}, "sites": [["Pt", "2a", 0, 0, 0], ["Cu", "2a", 0, 0, 0.3317], ["Zn", "2a", 0, 0, 0.6664]], "relaxed_in": "r²SCAN", "starting_structure": "a calculated one from the Alexandria database"}, "values": {"plasma_frequency_eV": 7.01, "rms_fermi_velocity_1e5_m_per_s": 9.39, "resistivity_times_mean_free_path_1e-16_ohm_m2": 9.7, "lowest_plasma_frequency_eV": 6.15, "highest_plasma_frequency_eV": 7.74, "resistivity_times_mean_free_path_along_best_axis_1e-16_ohm_m2": 8.56, "resistivity_times_mean_free_path_along_worst_axis_1e-16_ohm_m2": 11.4}, "ground_state": {"method": "r²SCAN", "program": "dft", "energy_above_hull_meV_per_atom": 68, "magnetic_order": "none"}, "notes_on_the_results": {"notes": ["The plasma frequency is 7.74 eV along c, 7.04 along b and 6.15 along a, with a root mean square of 7.01. On their own k-mesh, these sums have 0.29 states per eV and atom at the Fermi level.", "The resistivity times λ is 8.56 × 10⁻¹⁶ Ω m² along c, 9.59 along b and 11.4 along a, with a harmonic mean of 9.70."]}, "run_times": {"this_property": ["r²SCAN single point with band energies, 3 runs (3 atoms, 1,125 k-points): from 16 s (bands at 308 k-points) to 23 s (bands at 795 k-points) on 4 vCPUs (AMD EPYC), summing to 56 s.", "BoltzTraP2, band interpolation and Boltzmann transport, 2 runs (3 atoms, 3 bands): 7 s (308 irreducible k-points) and 8 s (795 irreducible k-points) on 4 vCPUs (Intel Xeon).", "Together these used 4.7 vCPU-minutes."]}}